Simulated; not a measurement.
{"formula": "MgPd2Zn2Ga2", "space_group": "R-3m", "property": "plasma frequency and Fermi velocity", "method": {"name": "r²SCAN", "program": "The DFT code and BoltzTraP2 26.3.1", "known_error": "In our tests on 28 metals, its plasma frequencies missed the measured ones by 13% in the median and were mostly too high, most of all in the magnets Fe and FeSn, at 1.7 and 2.6 times the measured."}, "notes": ["BoltzTraP2 interpolated the bands from 213 irreducible k-points. The sums over the Fermi surface are at 300 K, without spin–orbit coupling. The plasma frequency is Drude's, unscreened. All electrons are taken to have one mean free path λ, which isn't calculated. Correlations that make electrons heavier are left out."], "structure": {"cell": {"a": 4.332, "c": 20.238}, "sites": [["Mg", "3a", 0, 0, 0], ["Pd", "6c", 0, 0, 0.2621], ["Zn", "6c", 0, 0, 0.1359], ["Ga", "6c", 0, 0, 0.4044]], "relaxed_in": "r²SCAN", "starting_structure": "a calculated one from the Alexandria database"}, "values": {"plasma_frequency_eV": 7.0, "rms_fermi_velocity_1e5_m_per_s": 11.4, "resistivity_times_mean_free_path_1e-16_ohm_m2": 11.9, "lowest_plasma_frequency_eV": 4.13, "highest_plasma_frequency_eV": 8.06, "resistivity_times_mean_free_path_along_best_axis_1e-16_ohm_m2": 9.18, "resistivity_times_mean_free_path_along_worst_axis_1e-16_ohm_m2": 30.0}, "ground_state": {"method": "r²SCAN", "program": "dft", "energy_above_hull_meV_per_atom": 39, "magnetic_order": "none"}, "notes_on_the_results": {"notes": ["The plasma frequency is 8.06 eV in the ab plane and 4.13 along c, with a root mean square of 7.00. On their own k-mesh, these sums have 0.22 states per eV and atom at the Fermi level.", "The resistivity times λ is 9.18 × 10⁻¹⁶ Ω m² in the ab plane and 30.0 along c, with a harmonic mean of 11.9."]}, "run_times": {"this_property": ["r²SCAN single point with band energies, 2 runs (7 atoms, 500 k-points): 16 s (bands at 98 k-points) and 17 s (bands at 213 k-points) on 4 vCPUs (AMD EPYC).", "r²SCAN single point with band energies (7 atoms, 500 k-points, bands at 320 k-points): 9 s on 16 vCPUs (AMD EPYC).", "BoltzTraP2, band interpolation and Boltzmann transport, 2 runs (7 atoms, 5 bands): 11 s (213 irreducible k-points) and 12 s (98 irreducible k-points) on 4 vCPUs (Intel Xeon).", "Together these used 6.1 vCPU-minutes."]}}